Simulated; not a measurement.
{"formula": "Na3Cd2AsO6", "space_group": "C2/m", "property": "point defect", "of": {"defect": "interstitial As"}, "method": {"name": "HSE06 supercell at one k-point, with the atoms held where r²SCAN left them after a search in PBEsol, and corrected for its size", "program": "VASP 6.6.1, with our DFT code for the band gap and the permittivities, and pydefect 0.10.1 for the correction"}, "notes": ["Charges from +3 to −1 were calculated, in a supercell of 72 atoms whose images lie 9.6 Å apart. There, at one mean-value k-point, away from Γ, VASP relaxed 19 defect structures with PBEsol, and then, with r²SCAN, the best at each charge that the defect held. A relaxation stops, often at its first step in the second functional, once it is predicted to gain under 4 meV more in the first or 8 meV in the second, and that gain is counted. One that runs out of steps may have up to 50 meV left. The size correction (after Kumagai and Oba) uses a static permittivity of 8.1 to 16.6 by axis.", "The search stops at a charge of +3, though the defect has more electrons to lose. So a level may be missing where the Fermi level is low.", "Only its likeliest places were calculated, so a lower one may have been missed. Only the nearest neighbours are listed, so longer bonds may be left out.", "The remaining notes are on the crystal's structure and ground state.", "The gap of an oxide of Zn, Cd, In or tetravalent Sn in r²SCAN is often half the real one."], "caution": "Some of these results are doubtful; see the notes after them.", "structure": {"cell": {"a": 5.585, "b": 9.633, "c": 5.664, "beta": 110.02}, "sites": [["Na", "2a", 0, 0, 0], ["Na", "4g", 0, 0.3356, 0], ["Cd", "4h", 0, 0.1672, 0.5], ["As", "2d", 0, 0.5, 0.5], ["O", "4i", 0.2926, 0, 0.6979], ["O", "8j", 0.2076, 0.3612, 0.7089]], "relaxed_in": "r²SCAN", "starting_structure": "a calculated one from the Open Quantum Materials Database"}, "values": {"host_band_gap_eV": 2.97, "stable_charges": null, "transition_levels": [{"charges": "+3/+1", "above_valence_band_eV": null, "below_conduction_band_eV": null}, {"charges": "+1/0", "above_valence_band_eV": null, "below_conduction_band_eV": null}]}, "ground_state": {"method": "r²SCAN", "program": "our DFT code", "energy_above_hull_meV_per_atom": 96, "magnetic_order": "none"}, "notes_on_the_results": {"notes": ["VASP then ran HSE06 on three of the defect's structures and on the perfect cell, with the atoms held. Those are the states that were stable in r²SCAN or might become so, and the hybrid hasn't tested any other charge. The valence-band top is the perfect cell's highest level, moved by r²SCAN's step from its k-point to the true top, and the gap of 3.0 eV is HSE06's by our DFT code.", "The study in r²SCAN has these doubts. A separate search, for the crystal's doping limits, found this defect lower, with a formation energy at the valence-band top of −4.29 eV at a charge of +5. So which charges are stable isn't settled, nor is any level or energy that this undercuts. The hybrid ran only on its structures, so a level beside a charge of +5 isn't settled here either.", "As the Fermi level rises through the gap, the defect's charge seems to go from +3 to +1, then 0. (+3/+1) isn't settled: at a charge of +2, the search for a trapped electron found only one that has at most a quarter of its orbital on any one atom, and whose depth this method can't give. Such a carrier can still be a small polaron that one atom shares with its neighbours. By r²SCAN or r²SCAN+rVV10, with the self-interaction taken out, most that we examined had over two thirds of their orbital on seven atoms. Whatever that state's energy, the charges +3 and +1 cross 2.38 eV above the valence-band top and 0.58 eV below the conduction-band bottom. The charge of +1 may not be stable at all, since the state at a charge of +2 may lie lower. (+1/0) is shallow: no deeper state of its electron was found, and a hydrogen-like model with a calculated band mass of 0.31 free-electron masses binds it by roughly 0.03 eV. No negative state was found to be stable in the gap.", "Counting from the valence-band top, the study from r²SCAN's energies, in the same gap, has (+3/+1) unsettled at 2.28 eV; (+1/0) shallow, about 0.03 eV from the conduction-band bottom by a hydrogen-like model.", "At a charge of +3, it has 4 O at 1.75 Å, and one O atom has moved 0.9 Å towards it. At a charge of +1, it has 3 O at 1.88 to 1.92 Å, and one As atom has moved 0.8 Å away from it.", "HSE06 often makes so wide a gap too narrow, by a few tenths of an eV or, in the widest, by over 2 eV, so levels may lie further from one edge or both than is given, and one just inside the true gap may be missed."], "on_the_method": {"known_error": "This sort of defect wasn't checked systematically, but donors' levels deeper than 0.1 eV were 0.3 eV from measured ones on average, and anion vacancies' 0.5 eV."}}, "run_times": {"this_property": ["Our DFT code, r²SCAN single point (12 atoms, 4×4×4 k-mesh): 8 s on 4 vCPUs (Intel Xeon).", "Our DFT code, HSE06 single point with band energies (12 atoms, 4×4×4 k-mesh, bands at 2 k-points): 63 s on 16 vCPUs (Intel Xeon).", "Our DFT code, r²SCAN single point with band energies (12 atoms, 135 k-points, bands at 4 k-points): 12 s on 4 vCPUs (Intel Xeon).", "Our DFT code, r²SCAN DFPT Γ-point phonons, permittivity and Born charges with their ground state (12 atoms, 96 k-points, further k-points of its own for the field's response): 64 s on 16 vCPUs (Intel Xeon).", "pydefect, finite-size charge corrections, 27 runs: 2 to 5 s each on 4 vCPUs (AMD EPYC), summing to 78 s.", "Its runs, timed or not, include those on the perfect crystal, and the semilocal search for the defect's structures."]}}